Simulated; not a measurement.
{"formula": "CaZrS3", "space_group": "Pnma", "property": "point defect", "of": {"defect": "Nb on Zr's site"}, "method": {"name": "HSE06 supercell at one k-point, with the atoms held where r²SCAN left them after a search in PBEsol, and corrected for its size", "program": "VASP 6.6.1, with our DFT code for the band gap and the permittivities, and pydefect 0.10.1 for the correction"}, "notes": ["Charges from +1 to −3 were calculated, in a supercell of 60 atoms whose images lie 9.6 Å apart. There, at one mean-value k-point, away from Γ, VASP relaxed 20 defect structures with PBEsol, and then, with r²SCAN, the best at each charge that the defect held. A relaxation stops, often at its first step in the second functional, once it is predicted to gain under 4 meV more in the first or 8 meV in the second, and that gain is counted. One that runs out of steps may have up to 50 meV left. The size correction (after Kumagai and Oba) uses a static permittivity of 45 to 46 by axis.", "Where Nb has a partly filled d or f shell, its levels are less sure, since its structures and spins come from semilocal functionals, and a hybrid too can misplace such a shell.", "Each charge's spin was chosen at a k-point that splits degenerate levels, and in PBEsol unless another came close there, so a higher one may be the true one. Only the nearest neighbours are listed, so longer bonds may be left out.", "The remaining notes are on the crystal's structure and ground state.", "The gap in r²SCAN is typically 20 to 30% too narrow, by our tests."], "values": {"host_band_gap_eV": 2.03, "stable_charges": [1, 0, -1], "transition_levels": [{"charges": "+1/0", "above_valence_band_eV": 1.28, "below_conduction_band_eV": 0.75}, {"charges": "0/-1", "above_valence_band_eV": 1.71, "below_conduction_band_eV": 0.32}]}, "structure": {"cell": {"a": 7.056, "b": 9.623, "c": 6.556}, "sites": [["Ca", "4c", 0.0921, 0.25, 0.4671], ["Zr", "4a", 0, 0, 0], ["S", "4c", 0.4648, 0.25, 0.6253], ["S", "8d", 0.1904, 0.5635, 0.683]], "relaxed_in": "r²SCAN", "starting_structure": "a calculated one from the Materials Project"}, "ground_state": {"method": "r²SCAN", "program": "our DFT code", "energy_above_hull_meV_per_atom": 29, "magnetic_order": "none"}, "notes_on_the_results": {"notes": ["VASP then ran HSE06 on six of the defect's structures and on the perfect cell, with the atoms held. Those are the states that were stable in r²SCAN or might become so, with any other spin that lay lowest in PBEsol but that neither of the two could hold, and the hybrid hasn't tested any other charge. The valence-band top is the perfect cell's highest level, moved by r²SCAN's step from its k-point to the true top, and the gap of 2.0 eV is HSE06's by our DFT code.", "As the Fermi level rises through the gap, the defect's charge goes from +1 to 0, then −1. (+1/0) lies 1.28 eV above the valence-band top and 0.75 eV below the conduction-band bottom. (0/−1) lies 1.71 eV above the valence-band top and 0.32 eV below the conduction-band bottom.", "Counting from the valence-band top, the study from r²SCAN's energies, in the same gap, has (+1/0) at 1.44 eV; (0/−1) unsettled at 1.74 eV; (−1/−2) at 2.02 eV. That study's energy at a charge of 0 isn't plain r²SCAN's, whose self-interaction tends to spread a carrier. The trapped electron's energy is taken from its orbital, as calculated in the same structure without that carrier.", "At a charge of +1, it has 6 S at 2.45 to 2.50 Å, where Zr had 6 S at 2.56 Å. At a charge of 0, with one unpaired electron and 88% of the atoms' spin on one Nb, it has 6 S at 2.48 to 2.54 Å, where Zr had 6 S at 2.56 Å. At a charge of −1, with two unpaired electrons and 84% of the atoms' spin on one Nb, it has 6 S at 2.53 to 2.56 Å, where Zr had 6 S at 2.56 Å.", "In HSE06 some of the charge is in a band at a charge of −3, so that state is left out.", "With self-interaction taken out, the study in r²SCAN traps an electron 0.59 eV from the conduction-band bottom, at a charge of 0. Methods can differ by half an eV or more on such a carrier, even on one structure."], "on_the_method": {"known_error": "Twenty donors' levels were 0.13 eV from measured ones on average, but the eight deeper than 0.1 eV were 0.3 off and the worst 1.2."}}, "run_times": {"this_property": ["Our DFT code, r²SCAN single point (20 atoms, 24 k-points): 12 s on 4 vCPUs (AMD EPYC).", "Our DFT code, HSE06 single point with band energies (20 atoms, 24 k-points, bands at 5 k-points): 3.0 min on 16 vCPUs (AMD EPYC).", "Our DFT code, r²SCAN single point with band energies (20 atoms, 54 k-points, bands at 4 k-points): 20 s on 4 vCPUs (AMD EPYC).", "Our DFT code, r²SCAN DFPT Γ-point phonons, permittivity and Born charges with their ground state (20 atoms, 36 k-points, 210-point k-mesh for the density and further k-points of its own for the field's response): 2.6 min on 16 vCPUs (AMD EPYC).", "pydefect, finite-size charge corrections, 33 runs: 2 to 3 s each on 4 vCPUs, summing to 71 s.", "Its runs, timed or not, include those on the perfect crystal, and the semilocal search for the defect's structures."]}}